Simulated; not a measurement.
{"what": "Decomposition of NbI3 in the gas", "formula": "NbI3", "about": "The first step by which one uncharged molecule falls into two, in the gas, which competes with atomic layer deposition. Routes of several steps, chains of radicals, reactions between molecules and those on surfaces weren't searched, and any of them can be far faster. The molecule is a precursor, a co-reactant or a possible by-product of a cycle that deposits a conductor, and may never have been made. Formulas show which atoms are joined, and no multiple bonds.", "method": {"program": "Our DFT code, in Gaussian basis sets, with all electrons and scalar relativity (X2C), but for the values that are marked as in plane waves.", "search": "The learned potential OrbMol-v2 searched each species' shapes, conformers and spins. It also ranked the breaking of every bond outside a ring, and the usual eliminations, in which an atom or group moves through a ring of up to six to another that then leaves. It sought the saddles of up to six with low products. DFT followed the loss of each ligand from a metal, and what the potential found likeliest of the rest. Retro-ene steps, those that break two bonds of a ring, and most within one alkyl group weren't searched.", "structures": "The lowest few forms of each low spin, and the saddles, were relaxed in PBE0-D3(BJ), which also gave the harmonic vibrations. That used x2c-TZVPPall on C and H, and the energies' basis on other atoms.", "energies": "Single points on those structures, each with a search for lower electronic states, in x2c-TZVPPall (quadruple zeta from K on) with added diffuse functions, and with no counterpoise correction. Open shells are unrestricted, and so is a singlet where that lowers it. Each species has the spin that is lowest in ωB97M-V, which is the main method, and a saddle has the molecule's. ωB97M(2) is a double hybrid, which can fail badly for a partly filled d shell.", "CCSD(T)": "On restricted Hartree–Fock orbitals, in x2c-TZVPPall, plus MP2's change on going to x2c-QZVPPall with added diffuse functions. Hf to Hg instead have cc-pwCVTZ-PP and cc-pwCVQZ-PP, with core potentials. The valence is correlated, with any shells just under it. It isn't extrapolated to a complete basis.", "ωB97M-V in PySCF": "A repeat in a second code, PySCF, on the same structures, in def2-TZVPPD, which has core potentials beyond Kr and otherwise no relativity.", "plane_waves": "Four functionals that are used on metals' surfaces are shown for comparison, and enter no rate. They are PAW single points on the same structures and spins, with 10 Å or more between periodic images, and cutoffs centred on 510 or 570 eV. RPBE has no dispersion, and optB88-vdW is close kin to rev-vdW-DF2, so their agreement shows little.", "thermal_terms": "An ideal gas of rigid rotors with unscaled harmonic vibrations, in one conformer. The entropy of modes under about 100 cm⁻¹ is damped by Grimme's formula. All the methods share these terms, and the spin–orbit shift.", "charges_and_bond_orders": "Intrinsic charges come from our DFT code's own form of intrinsic atomic orbitals, and bond orders are Wiberg–Mayer indices in similar orbitals.", "rates": "A channel with a saddle has transition-state theory's rate, with no tunnelling. One without is a rough ceiling, as no path was calculated: the equilibrium constant, times the rate at which its products would rejoin at every collision of hard spheres 5 Å across. That ceiling and kT/h cap every channel. A barrier to rejoining, a change of spin or the need to line up can make the real rate lower by powers of ten. Each is then slowed to 100 Pa of N2 by Lindemann and Hinshelwood's formula, with strong collisions and harmonic states. They're forward rates alone, and an error of 10 kJ/mol changes one 8-fold at 300 °C. The shared entropies' error can be tenfold too, and isn't in the spread."}, "check_against_measurements": "On 30 measured transition metals' bond enthalpies (nearly all to F, Cl or methyl, and none of them to Zr or Hf), ωB97M-V is off by a mean of 18 kJ/mol (4.8%), and passes the marks that were set beforehand. Those had too few cases like this molecule's fastest channel to check it. Against 5 measured rates of silanes' and aluminium alkyls' eliminations at high pressure, the rates were off by a mean factor of 18.1 in ωB97M-V, 19.8 in PBE0-D3(BJ) and 86.0 in r²SCAN-D4. As free-energy barriers, in ωB97M-V, 8 differences between them of over 0.2 eV (0.68 on average) were 29% off, and 100% had the right sign. So ωB97M-V missed our pass mark (tenfold, with differences under 50% off and 85% right in sign). No transition metal's rate was checked, nor the slowing at low pressure.", "searched": {"starts_of_the_molecule": 42, "channels_ranked_by_the_learned_potential": 2, "saddles_sought": 0, "saddles_that_it_found": 0}, "channels": [{"reaction": "NbI3 → NbI2 + I", "how": "a ligand leaves the metal", "products_less_the_molecule": {"enthalpy_at_298_K_kJ_per_mol": {"ωB97M-V": 269.2, "PBE0-D3(BJ)": 284.0, "r²SCAN-D4": 288.8, "ωB97M(2)": 284.9, "CCSD(T)": 283.0, "ωB97M-V in PySCF": 266.9}, "agreement": "They agree on its sign, and span 22 kJ/mol, or 8% of ωB97M-V's.", "the_same_in_plane_waves": {"rev-vdW-DF2": 302.1, "r²SCAN+rVV10": 292.5, "optB88-vdW": 299.7, "RPBE": 271.6}, "spin–orbit_shift_within_those_kJ_per_mol (self-consistent two-component PBE0's)": -30.2, "PBE0-D3(BJ)_entropy_at_298_K_and_1_bar_J_per_mol_K": 120}, "ceiling_on_the_forward_rate_at_300_°C": {"log10_per_s_in_100_Pa_of_N2": {"ωB97M-V": -11.3, "PBE0-D3(BJ)": -12.5, "r²SCAN-D4": -12.9, "ωB97M(2)": -12.6, "CCSD(T)": -12.5}, "in_ωB97M-V": {"at_high_pressure": {"log10_per_s": -8.4, "Arrhenius_energy_kJ_per_mol": 270, "log10_of_the_prefactor_per_s": 16.2}, "log10_of_the_share_of_10_Pa_of_this_reactant_that_this_step_alone_would_split_at_equilibrium": -7.0}}}], "these_channels_together": {"conditions": "10 Pa of the vapour in 100 Pa of N2. In ωB97M-V at 300 °C the fastest is NbI3 → NbI2 + I, which has only a ceiling. It's for single molecules, with no oligomer counted.", "fastest_of_them_at_300_°C": "the same in every method", "log10_of_the_ceiling_on_the_forward_rate_per_s": {"100 °C": {"ωB97M-V": -23.6, "PBE0-D3(BJ)": -25.6, "r²SCAN-D4": -26.2, "ωB97M(2)": -25.7, "CCSD(T)": -25.5}, "200 °C": {"ωB97M-V": -16.1, "PBE0-D3(BJ)": -17.6, "r²SCAN-D4": -18.1, "ωB97M(2)": -17.7, "CCSD(T)": -17.5}, "300 °C": {"ωB97M-V": -11.3, "PBE0-D3(BJ)": -12.5, "r²SCAN-D4": -12.9, "ωB97M(2)": -12.6, "CCSD(T)": -12.5}, "400 °C": {"ωB97M-V": -8.0, "PBE0-D3(BJ)": -9.0, "r²SCAN-D4": -9.4, "ωB97M(2)": -9.1, "CCSD(T)": -9.0}}, "spread_across_methods_in_powers_of_ten": {"100 °C": 2.6, "200 °C": 2.0, "300 °C": 1.6, "400 °C": 1.4}, "°C_at_which_the_ceiling_on_the_forward_rate_reaches_0.01_per_s": {"ωB97M-V": 725, "PBE0-D3(BJ)": 780, "r²SCAN-D4": 800, "ωB97M(2)": 785, "CCSD(T)": 780}, "°C_at_which_NbI3 → NbI2 + I_alone_would_split_1%_of_10_Pa_of_its_reactant_at_equilibrium": {"ωB97M-V": 685, "PBE0-D3(BJ)": 735, "r²SCAN-D4": 755, "ωB97M(2)": 740, "CCSD(T)": 730}}, "species": [{"species": "NbI3", "spin_in_ωB97M-V": "triplet", "spins_relaxed_in_DFT": ["singlet", "triplet"], "other_low_spins'_electronic_energies_over_it_kJ_per_mol": {"broken-symmetry singlet": {"ωB97M-V": 23.2, "PBE0-D3(BJ)": 26.7, "r²SCAN-D4": 21.2, "ωB97M(2)": 25.6}}, "in_PBE0-D3(BJ)": {"ligands": [{"ligand": "I", "count": 2, "distances_Å": {"Nb–I": [2.631]}, "summed_bond_order": 1.09, "intrinsic_charge_e": -0.26}, {"ligand": "I", "count": 1, "distances_Å": {"Nb–I": [2.614]}, "summed_bond_order": 1.14, "intrinsic_charge_e": -0.23}], "centre's_charge_e": {"intrinsic": 0.75, "Bader": 1.39}, "dipole_moment_D": 0.93, "highest_filled_level_eV": -6.18, "orbital_gap_eV": 2.49, "zero_point_energy_kJ_per_mol": 4.7, "entropy_at_298_K_J_per_mol_K": 404, "atoms_Å": "Nb 0.000 0.000 0.000; I 0.762 -0.561 2.454; I -2.455 -0.249 -0.864; I 2.002 0.838 -1.485"}}, {"species": "NbI2", "spin_in_ωB97M-V": "quartet", "spins_relaxed_in_DFT": ["doublet", "quartet"], "other_low_spins'_electronic_energies_over_it_kJ_per_mol": {"broken-symmetry doublet": {"ωB97M-V": 48.2, "PBE0-D3(BJ)": 56.5, "r²SCAN-D4": 49.6, "ωB97M(2)": 58.0}}, "in_PBE0-D3(BJ)": {"ligands": [{"ligand": "I", "count": 2, "distances_Å": {"Nb–I": [2.644]}, "summed_bond_order": 1.04, "intrinsic_charge_e": -0.32}], "centre's_charge_e": {"intrinsic": 0.65, "Bader": 1.07}, "atoms_Å": "Nb 0.000 0.000 0.000; I 1.784 0.794 1.783; I -2.028 -1.093 -1.297"}}, {"species": "I", "spin_in_ωB97M-V": "doublet"}], "relaxed_again_in_plane_waves": {"method": "From the same search, relaxed in rev-vdW-DF2 with the spin held, and with vibrations by finite differences. Its entropy is harmonic, at 1 bar, with softer modes raised to 50 cm⁻¹.", "species": [{"species": "NbI3", "in_rev-vdW-DF2": {"spin": "triplet", "entropy_at_298_K_J_per_mol_K": 416, "wavenumbers_cm⁻¹_(imaginary_as_negative)": "25 39 46 158 230 275"}, "other_low_spins'_electronic_energies_over_it_kJ_per_mol": {"singlet": {"rev-vdW-DF2": 23.4, "r²SCAN+rVV10": 22.2, "optB88-vdW": 22.7, "RPBE": 27.7}}, "the_singlet_was_relaxed_as_a_closed_shell_and_its_energy_has_opposed_spins_in": ["rev-vdW-DF2", "r²SCAN+rVV10", "optB88-vdW", "RPBE"]}]}, "run_times": ["search over shapes, conformers and spins, with the learned potential OrbMol-v2, 2 runs (3 to 4 atoms): 11 to 20 s each on 4 vCPUs (AMD EPYC, Intel Xeon).", "rev-vdW-DF2 relaxations and vibrations in plane waves, in our DFT code (4 atoms): 2,068 s on 8 vCPUs (AMD EPYC).", "single points in four functionals in plane waves, in our DFT code, 6 runs (1 to 4 atoms): 115 to 1,020 s each on 8 vCPUs (AMD EPYC, Intel Xeon).", "PBE0-D3(BJ) relaxations and vibrations, in our DFT code, 3 runs (1 to 4 atoms): 8 to 6,797 s each on 4 vCPUs (AMD EPYC).", "single points in four functionals, with PBE0's charges and bond orders, in our DFT code, 5 runs (1 to 4 atoms): 8 to 1,008 s each on 4 vCPUs (AMD EPYC).", "survey of the ways to fall apart, with the learned potential OrbMol-v2 (4 atoms): 24 s on 4 vCPUs (Intel Xeon).", "PBE0 single points without and with spin–orbit coupling, in our DFT code, 3 runs (1 to 4 atoms): 5 to 96 s each on 4 vCPUs (AMD EPYC).", "CCSD(T) in a triple-zeta basis, and MP2 in a quadruple-zeta one, in our DFT code (4 atoms): 1,106 s on 16 vCPUs (AMD EPYC).", "CCSD(T) in a triple-zeta basis, and MP2 in a quadruple-zeta one, in our DFT code (3 atoms): 183 s on 8 vCPUs (AMD EPYC).", "CCSD(T) in a triple-zeta basis, and MP2 in a quadruple-zeta one, in our DFT code (1 atoms): 5 s on 4 vCPUs (AMD EPYC)."]}